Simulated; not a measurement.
{"material": "A free film of anatase (I4₁/amd) TiO2 with (112) faces, 6 layers of cations thick, at its crystal's own lattice, with 1 × (O replaced by NH) on each face of the cell", "series": ["A free film of anatase (I4₁/amd) TiO2 with (112) faces, 6 layers of cations thick, at its crystal's own lattice, with both faces ended alike. What changes is the ending."], "method": "Plane-wave PAW DFT in VASP 6.6.1, with static nuclei and a 600 eV cutoff, on a neutral periodic film of Ti12O22N2H2 with 14 Å of vacuum and a dipole correction. It was cut from the crystal's r²SCAN+rVV10 structure (indexed on a cell of 3.775, 3.775 and 9.530 Å at 90.0°, 90.0° and 90.0°), with a face of 5.338 × 5.462 Å at 90.0°. Energies are on a 2×2 k-mesh that is shifted off Γ. Levels are on a 2×2 one with Γ, which can miss a band's edge, and so are HSE06's energies, as differences from r²SCAN+rVV10's. One-shot HSE06 is HSE06's energy and levels on r²SCAN+rVV10's orbitals, without self-consistency. There is no vibrational energy, substrate or electrode. The learned potential PET-MAD, with an electrostatic term of ours, relaxed 624 arrangements of a face on 2 cuts of the crystal, with the inside held, and then 45 whole films. With its steps, r²SCAN+rVV10 relaxed 1 structure. No larger cell was searched, and no other phase unless the film fell into it. Every atom was free, with no symmetry. The other functionals' values are single points on that structure and on its crystal's. By our own marks, a film keeps its phase if at most a twentieth of its middle layers' bonds break, as few are new, and as vectors they lie within 0.35 Å of the crystal's on average. A bond that moves by over 1.2 Å counts as broken.", "known_errors": ["We have no measured energy for this sort of ending.", "The crystals' ionisation energies in HSE06, one-shot or self-consistent, against 9 from photoemission on oxides and GaN: 7% off on average (our mark is 10%), and 3 are too large in size; the changes between them are 71% off (mark 50%), and 24 of 27 go the right way. This missed our marks.", "A search with twice the effort, from another seed, found a lower form, by over 0.02 J/m², in 3 of 34 films with an ending or moved ions that keep their phase. The largest gain was 0.09 J/m², or 8% of their mean surface energy.", "The records give the forms so found, but a film with no such start may have missed as much.", "With hydrogen on the faces, the levels depend on which of several nearly tied arrangements is lowest. In 33 of our first 94 watered films with several forms, those within 0.1 eV of each other differed by over 0.5 eV in the vacuum's step, and by up to 1.9 eV, or 30% of an ionisation energy.", "In PBEsol, Quantum ESPRESSO's energies for each area differ from VASP's by 1.1% on average, in 82 of our bare films.", "On average over the 83 of our bare TiO2 films that had both, one-shot HSE06 differs from self-consistent HSE06 by 1.2% in the energy for each area, -0.04 eV (-0.4%) in the ionisation energy and +0.40 eV (+10.1%) in the gap.", "All these functionals put the anatase, brookite and α-PbO₂-type crystals under rutile, but calorimetry has the first two 27 and 7 meV per cation over it (Ranade et al., 2002), so comparisons of TiO2's phases are biased against rutile."], "thickness_at_the_crystal's_density_nm": 1.4, "r²SCAN+rVV10_phase": "Of the 36 bonds that its middle has as cut, it has broken 0, and it has made 0 new. As vectors they lie 0.07 Å from the crystal's. The coordination there is 6.0. So it keeps its phase.", "energies": {"about": "The film's energy over that of its crystal and the gases, for the area of its two faces, so it's their mean. The cell takes up 2 NH3 and gives off 2 H2O, as free molecules at 0 K.", "surface_energy_J_per_m2": {"r²SCAN+rVV10": 1.784, "r²SCAN": 1.607, "PBEsol": 1.448, "LDA": 1.642, "one-shot HSE06": 1.429, "HSE06": 1.444, "spread_as_percent_of_the_main_value": 20}, "the_compound's_usual_phase": "rutile (P4₂/mnm)", "the_film's_energy_over_that_phase's_crystal_and_the_gases_meV_per_cation": {"r²SCAN+rVV10": 536.6, "r²SCAN": 444.8, "PBEsol": 375.9, "LDA": 462.1, "one-shot HSE06": 342.8, "HSE06": 346.2}, "its_own_crystal's_part_of_that_meV_per_cation": {"r²SCAN+rVV10": -4.3, "r²SCAN": -42.5, "PBEsol": -63.4, "LDA": -35.8, "one-shot HSE06": -90.5, "HSE06": -91.7}, "coverage": "3.43 × (O replaced by NH) per nm²", "energy_of_the_change_from_the_bare_film_eV": {"for": "each (O replaced by NH)", "r²SCAN+rVV10": 1.098, "r²SCAN": 1.123, "PBEsol": 1.039, "LDA": 1.006, "one-shot HSE06": 1.038, "HSE06": 1.041, "methods_agree_on_the_sign": "yes"}}, "r²SCAN+rVV10_stress": {"about": "The film's stress beyond its crystal's, as the mean of its two faces. It's positive where a face would shrink, and x is along the cell's first axis.", "surface_stress_N_per_m": {"xx": -1.4, "yy": -0.82, "xy": 0.0}}, "levels_eV": {"the_top's_vacuum_over_the_bottom's": {"r²SCAN+rVV10": -0.01, "r²SCAN": -0.01, "PBEsol": -0.01, "LDA": -0.01, "HSE06": -0.01}, "about_the_edges": "Against the vacuum beside each face. The film's own edges are its last filled and first empty levels, wherever in the film they lie. The crystal's edges are those of the bulk, placed by the mean potential at the middle layers' cations, so they leave out surface states and confinement.", "the_film's_own_edges": {"r²SCAN+rVV10": {"top": {"ionisation_energy": 6.59, "electron_affinity": 4.47}, "bottom": {"ionisation_energy": 6.59, "electron_affinity": 4.47}, "gap": 2.12}, "one-shot HSE06": {"top": {"ionisation_energy": 7.12, "electron_affinity": 3.65}, "bottom": {"ionisation_energy": 7.13, "electron_affinity": 3.65}, "gap": 3.47}, "HSE06": {"top": {"ionisation_energy": 7.19, "electron_affinity": 4.08}, "bottom": {"ionisation_energy": 7.19, "electron_affinity": 4.08}, "gap": 3.11}}, "the_crystal's_edges": {"r²SCAN+rVV10": {"top": {"ionisation_energy": 7.18, "electron_affinity": 4.64}, "bottom": {"ionisation_energy": 7.19, "electron_affinity": 4.65}, "gap": 2.54}, "one-shot HSE06": {"top": {"ionisation_energy": 7.88, "electron_affinity": 3.82}, "bottom": {"ionisation_energy": 7.89, "electron_affinity": 3.83}, "gap": 4.06}, "HSE06": {"top": {"ionisation_energy": 7.94, "electron_affinity": 4.27}, "bottom": {"ionisation_energy": 7.95, "electron_affinity": 4.27}, "gap": 3.68}}, "change_in_the_crystal's_ionisation_energy_from_the_bare_film_as_the_faces'_mean": {"r²SCAN+rVV10": -0.98, "one-shot HSE06": -0.99, "HSE06": -1.0, "methods_agree_on_the_sign": "yes"}}, "r²SCAN+rVV10_structure": {"about": "Coordinations are Hoppe's effective ones, with their weighted bond lengths. An anion's charge is Bader's, with its hydrogens'. A face's anions are those down to 1.2 Å under its outer layer of cations.", "space_group_within_0.05_A": "P2_1", "its_cut_leaves_two_like_faces": true, "the_crystal": {"coordination": 6.0, "bond_A": 1.945, "bader_charge_e": 2.36, "anions": ["4 O on 3 cations at 1.95 Å, -1.18 e"]}, "layers_of_cations_from_the_top": {"coordination": [4.2, 5.9, 6.0, 6.0, 5.9, 4.2], "bond_A": [1.877, 1.938, 1.944, 1.944, 1.938, 1.877], "bader_charge_e": [2.21, 2.35, 2.36, 2.36, 2.35, 2.21]}, "spacings_between_them_A": [2.28, 2.319, 2.316, 2.319, 2.28], "their_changes_from_the_crystal's_percent": [-2.1, -0.4, -0.5, -0.4, -2.1], "each_face's_anions_and_any_foreign_ones_inside": {"top": ["1 NH on 2 cations at 1.92 Å, -0.97 e", "1 O on 2 cations at 1.85 Å, -1.09 e", "2 O on 3 cations at 1.94 Å, -1.15 e"], "bottom": ["1 NH on 2 cations at 1.92 Å, -0.97 e", "1 O on 2 cations at 1.85 Å, -1.09 e", "2 O on 3 cations at 1.94 Å, -1.15 e"]}, "cell_A": [[5.338, 0.0, 0.0], [0.0, 5.462, 0.0], [0.0, 0.0, 29.4]], "fractional_positions": {"H": "0.0694 0.9427 0.7623; 0.5697 0.4813 0.2377", "N": "0.9881 0.8861 0.7329; 0.4880 0.5380 0.2670", "O": "0.7640 0.3858 0.7301; 0.0128 0.2722 0.6619; 0.7499 0.7704 0.6614; 0.4987 0.1465 0.6535; 0.2588 0.6486 0.6535; 0.5081 0.5248 0.5855; 0.2503 0.0249 0.5852; 0.0090 0.4058 0.5721; 0.7489 0.9058 0.5721; 0.7529 0.2752 0.5063; 0.0041 0.7751 0.5062; 0.5041 0.6491 0.4938; 0.2529 0.1489 0.4937; 0.2488 0.5183 0.4279; 0.5089 0.0184 0.4278; 0.7503 0.3992 0.4147; 0.0079 0.8993 0.4144; 0.7586 0.7755 0.3465; 0.9986 0.2777 0.3464; 0.2497 0.6538 0.3385; 0.5127 0.1519 0.3380; 0.2637 0.0384 0.2699", "Ti": "0.7873 0.1164 0.6961; 0.9639 0.6098 0.6955; 0.2689 0.3433 0.6183; 0.4857 0.8429 0.6182; 0.7634 0.5912 0.5394; 0.9930 0.0908 0.5393; 0.4929 0.3333 0.4607; 0.2633 0.8329 0.4605; 0.9855 0.5813 0.3817; 0.7687 0.0809 0.3817; 0.4637 0.8144 0.3045; 0.2871 0.3077 0.3038"}}, "run_times": ["a crystal's r²SCAN+rVV10 relaxation in VASP, with steps from PET-MAD, 2 runs (6 atoms): 218 to 370 s each on 8 vCPUs (AMD EPYC, Intel Xeon).", "a search of the faces with the learned potential PET-MAD, 6 runs (36 to 38 atoms): 107 to 312 s each on 16 vCPUs (AMD EPYC, Intel Xeon).", "a film's r²SCAN+rVV10 relaxation in VASP, with steps from PET-MAD, 2 runs (36 to 38 atoms): 891 to 1,096 s each on 16 vCPUs (AMD EPYC, Intel Xeon).", "relaxations with the learned potential PET-MAD, 2 runs (38 atoms): 23 to 32 s each on 8 vCPUs (AMD EPYC, Intel Xeon).", "a film's single points in VASP, in r²SCAN+rVV10, r²SCAN, PBEsol and the LDA, with Bader's charges by critic2, 2 runs (36 to 38 atoms): 962 to 1,109 s each on 16 vCPUs (AMD EPYC, Intel Xeon).", "a film's one-shot HSE06 single point in VASP, after one in r²SCAN+rVV10, 2 runs (36 to 38 atoms): 437 to 556 s each on 16 vCPUs (AMD EPYC).", "a film's HSE06 single point in VASP, after one in r²SCAN+rVV10, 2 runs (36 to 38 atoms): 3,064 to 3,594 s each on 32 vCPUs (AMD EPYC).", "a crystal's single points in VASP, in r²SCAN+rVV10, r²SCAN, PBEsol and the LDA, with Bader's charges by critic2, 3 runs (6 atoms): 137 to 302 s each on 8 vCPUs (AMD EPYC).", "a crystal's one-shot HSE06 single point in VASP, after one in r²SCAN+rVV10, 3 runs (6 atoms): 66 to 351 s each on 8 vCPUs (AMD EPYC, Intel Xeon).", "a crystal's HSE06 single point in VASP, after one in r²SCAN+rVV10, 2 runs (6 atoms): 801 to 1,172 s each on 16 vCPUs (AMD EPYC).", "a crystal's HSE06 single point in VASP, after one in r²SCAN+rVV10 (6 atoms): 2,179 s on 32 vCPUs (AMD EPYC).", "a molecule's r²SCAN+rVV10 relaxation in VASP, and its single points in the other functionals, 2 runs (3 to 4 atoms): 344 to 457 s each on 16 vCPUs (AMD EPYC, Intel Xeon)."]}